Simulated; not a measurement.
{"formula": "K2CdPu3O12", "space_group": "P-1", "property": "magnetic ground state among collinear orders", "method": {"name": "r²SCAN+U (U = 1 eV on Pu)", "program": "dft", "known_error": "Our tests don't give its error for the magnetic order of a compound of Np or Pu, and it can choose the wrong order, or give one to a crystal that really has none."}, "notes": ["The moments are spins alone, and a site's is that within a sphere whose radius is about 0.4 of its atom's shortest bond.", "A label such as Pu1 counts that element's sites, in the structure's order.", "The values with spin–orbit coupling rest on a further run, with no atom moved and the spins started along c. All the others leave it out. A small change in an actinide's spin doesn't show that the coupling matters little.", "The moments on plutonium are the spins alone, without the orbital moment, which opposes the spin and is usually as large or larger. The real moments on plutonium, and their order, may be quite different, or they may vanish.", "With spin–orbit coupling a gap in r²SCAN+U is usually too narrow, so it needn't be nearer the real one than the gap without.", "With a U, an order of the f orbitals can distort a crystal far more than it really does."], "caution": "Some of these results are doubtful; see the notes after them.", "values": {"magnetic_order": "ferrimagnetic", "kind_of_order_is_decided_in_this_method": false, "net_moment_μB_per_formula_unit": 2.0, "magnetisation_T": 0.077, "site_moments_μB": {"Pu1": 1.65, "Pu3": 1.12, "Pu2": -1.04, "O3": -0.08, "O6": -0.05, "O1": 0.05, "O2": 0.05, "O4": -0.09, "O5": -0.06}, "with_spin_orbit": {"sizes_of_spin_moments_μB": {"Pu": {"from": 0.97, "to": 1.51}}, "net_spin_moment_μB_per_formula_unit": 1.86}, "without_it_on_the_same_k_points": {"sizes_of_spin_moments_μB": {"Pu": {"from": 1.04, "to": 1.65}}, "net_spin_moment_μB_per_formula_unit": 2.0}, "list_of_orders": [{"order": "spins opposed in all of the Pu1–Pu2 pairs at 3.88 Å, all of the Pu2–Pu3 pairs at 3.91 Å and all of the Pu1–Pu3 pairs at 5.97 Å", "energy_meV_per_magnetic_atom": -0.7}, {"order": "the ground state's order (spins opposed in all of the Pu1–Pu2 pairs at 3.88 Å, all of the Pu2–Pu3 pairs at 3.91 Å and none of the Pu1–Pu3 pairs at 5.97 Å)", "energy_meV_per_magnetic_atom": -0.6}, {"order": "spins opposed in none of the Pu1–Pu2 pairs at 3.88 Å, none of the Pu2–Pu3 pairs at 3.91 Å and all of the Pu1–Pu3 pairs at 5.97 Å", "energy_meV_per_magnetic_atom": -0.4}, {"order": "parallel spins", "energy_meV_per_magnetic_atom": 0}]}, "structure": {"cell": {"a": 6.652, "b": 7.64, "c": 7.656, "alpha": 60.93, "beta": 67.04, "gamma": 65.96}, "sites": [["K", "2i", 0.4282, 0.3563, 0.2995], ["Cd", "1a", 0, 0, 0], ["Pu", "1b", 0, 0, 0.5], ["Pu", "1c", 0, 0.5, 0], ["Pu", "1d", 0.5, 0, 0], ["O", "2i", 0.073, 0.6449, 0.707], ["O", "2i", 0.12, 0.6668, 0.0263], ["O", "2i", 0.1892, 0.923, 0.2285], ["O", "2i", 0.2549, 0.0024, 0.5204], ["O", "2i", 0.3598, 0.0639, 0.8046], ["O", "2i", 0.3611, 0.2953, 0.9842]], "relaxed_in": "r²SCAN+U (U = 1 eV on Pu)", "starting_structure": "a calculated one from the Alexandria database"}, "ground_state": {"method": "r²SCAN+U", "program": "dft", "energy_above_hull_meV_per_atom": 84}, "notes_on_the_results": {"notes": ["By their coarse meshes of k-points, the list's energies can be several meV off.", "The lowest orders that were compared lie within 1 meV per magnetic atom of each other, so in this method the crystal would order only below about 10 K, if at all, unless other pairs of spins couple more strongly.", "The crystal's relaxation began in space group R-3m with 18 atoms in the primitive cell, and didn't keep that symmetry.", "The magnetic order is undecided, since the lowest states are too close to rank with confidence. One of them has opposed spins and no net moment, and the values are for another. Spins are opposed in all of the Pu1–Pu2 pairs at 3.88 Å and in all of the Pu2–Pu3 pairs at 3.91 Å.", "No state is clearly lower than this one, of those found from 26 collinear starts. The list's distances and energies, per Pu, are from rougher runs with fewer k-points, on the structure relaxed from parallel spins. With the full k-points, and relaxed only where that promised a gain, this state lies 0.6 meV per Pu below parallel spins. Relaxing this order promised next to no gain, so its structure is the one to which the parallel start relaxed. The gap depends on the order: in r²SCAN+U and on the same k-points, another state, with opposed spins and no net moment, has a gap that is 0.06 eV wider. In the rougher runs, an opposed order at −0.3 meV per Pu has a gap in r²SCAN+U that is 0.15 eV wider than parallel spins'. The list leaves out further states, from −0.3 up.", "The electrons with a U may settle in several states, and this is the lowest that a search found in this cell. The orbitals with a U have less symmetry than the starting structure, and the atoms were free to follow."]}}